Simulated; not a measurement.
{"formula": "CeEuF6", "space_group": "Fm-3m", "property": "magnetic ground state among collinear orders", "method": {"name": "r²SCAN", "program": "dft", "known_error": "On compounds of Ce, Yb and the actinides in our tests, it told rightly whether a magnet has a net moment or is an antiferromagnet in 29 of 41, and gave moments to 30 of 43 that have no magnetic order. Its competing phases and elements may have used any of our builds. Put on one zero, their energies agreed within 0.13 meV per atom in nine of ten, but about one magnetic run in fifty ended in another state."}, "notes": ["The moments are spins alone, and a site's is that within a sphere whose radius is about 0.4 of its atom's shortest bond.", "The polarisation is averaged over about 0.1 eV.", "r²SCAN leaves the 4f electron of trivalent Ce at the Fermi level, which can make an insulator a metal. A partly filled 4f shell has several states in r²SCAN, and a calculation can end in one that is up to 0.1 eV per atom above the lowest. r²SCAN can make the volume of a compound of divalent Eu 5% too small. It also binds trivalent Eu too weakly, by about 0.6 eV for each Eu atom beyond its usual error, in our test against measurement.", "r²SCAN can give a metal moments that are too large, or that the real one lacks, and can choose the wrong order.", "The moment on Ce is the spin alone, without the orbital moment, which opposes the spin and is usually larger."], "caution": "Some of these results are doubtful; see the notes after them.", "structure": {"cell": {"a": 9.093}, "sites": [["Ce", "4a", 0, 0, 0], ["Eu", "4b", 0.5, 0.5, 0.5], ["F", "24e", 0.247, 0, 0]], "relaxed_in": "r²SCAN", "starting_structure": "a calculated one from the Alexandria database"}, "values": {"magnetic_order": "ferromagnetic", "kind_of_order_is_decided_in_this_method": false, "net_moment_μB_per_formula_unit": 7.0, "magnetisation_T": 0.43, "site_moments_μB": {"Ce": 0.6, "Eu": 6.21}, "spin_polarisation_at_fermi_level_percent": 100, "whole_band_gap_of_the_insulating_spin_eV": 5.78, "list_of_orders": [{"order": "parallel spins", "energy_meV_per_magnetic_atom": 0}, {"order": "spins opposed in 1/3 of the Ce–Eu pairs at 4.55 Å and 2/3 of the Ce–Ce pairs at 6.40 Å", "energy_meV_per_magnetic_atom": 0.7}, {"order": "spins opposed in half of the Ce–Eu pairs at 4.55 Å and 1/3 of the Ce–Ce pairs at 6.40 Å", "energy_meV_per_magnetic_atom": 1.0}, {"order": "Ce opposed to Eu (spins opposed in all of the Ce–Eu pairs at 4.55 Å and none of the Ce–Ce pairs at 6.40 Å)", "energy_meV_per_magnetic_atom": 1.9}]}, "ground_state": {"method": "r²SCAN", "program": "dft", "energy_above_hull_meV_per_atom": 90}, "notes_on_the_results": {"notes": ["By their coarse meshes of k-points, the list's energies can be several meV off.", "Its Eu has a moment of about 6 μB, which marks it as trivalent, or nearly so. The real trivalent ion has no moment in its ground state, since its orbital moment, which is left out here, cancels its spin. r²SCAN also puts its one empty majority-spin 4f level at or just above the Fermi level, which closes any real gap or makes it far too narrow.", "The magnetic order is undecided, since the lowest states are too close to rank with confidence. One of them has opposed spins and no net moment, and the values are for another. The pairs that F bridges at over 140° are Ce–F–Eu at 4.55 Å (180°).", "This is the lowest state found from 19 collinear starts. The list's distances and energies, per Ce or Eu atom, are from rougher runs with fewer k-points, on one structure close to the final one. With the two compared states relaxed and with the full k-points, the best other state lies 0.7 meV per Ce or Eu atom higher. The list leaves out further states, from +1.1 up.", "A distortion to a lower symmetry strains the crystal by up to 1.0% and shifts atoms by up to 0.01 Å, which is averaged out in the structure that is given.", "It is a half-metal, with its gap in the minority spin. r²SCAN puts europium's filled 4f states too high, which often closes a gap, and then makes its magnetic order and spin polarisation unreliable. In that functional the crystal's electrons nearly fill whole bands, so the real one may well be a semiconductor."]}}